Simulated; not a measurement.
{"formula": "Hf2PtGa2", "space_group": "P4/mbm", "property": "relaxed structure and formation energy", "method": {"name": "r²SCAN", "program": "dft", "known_error": "On alloys and other crystals with few anions or none in our tests, it missed measured formation enthalpies by 0.05 eV per atom and volumes by 1.5% on average. Its competing phases and elements may have used any of our builds. Put on one zero, their energies agreed within 0.13 meV per atom in nine of ten, but about one magnetic run in fifty ended in another state."}, "notes": ["A learned potential took the relaxation's first steps, and DFT finished it. No distortion of lower symmetry was looked for, except any that an order of spins or orbitals brings, so the crystal may be unstable against one.", "The values with spin–orbit coupling rest on a further run, with no atom moved. All the others leave it out.", "The hull is built from a list of measured and predicted phases of these elements, in the same method. Most of those were relaxed by a learned potential and then loosely by DFT, which in a few left the potential's cell as it was.", "In our tests the cohesive energies of 22 transition metals missed by 0.4 eV per atom on average, and a compound carries its elements' errors in proportion.", "The states at the Fermi level are averaged over about 0.1 eV.", "The formation energy is relative to hcp Hf, fcc Pt and α-Ga.", "Our list of phases has no other structure of this formula, so none was compared."], "structure": {"cell": {"a": 6.458, "c": 4.158}, "sites": [["Hf", "4g", 0.1714, 0.6714, 0], ["Pt", "2b", 0, 0, 0.5], ["Ga", "4h", 0.3651, 0.8651, 0.5]], "relaxed_in": "r²SCAN", "before_relaxation": {"source": "a calculated one from the Alexandria database", "space_group": "P4/mbm", "cell": {"a": 6.512, "c": 4.169}, "sites": [["Hf", "4g", 0.171, 0.671, 0], ["Pt", "2b", 0, 0, 0.5], ["Ga", "4h", 0.3648, 0.8648, 0.5]]}}, "values": {"formation_energy_eV_per_atom": -0.84, "energy_above_hull_meV_per_atom": 28, "cohesive_energy_eV_per_atom": 5.66, "band_gap_eV": 0.0, "states_at_fermi_level_per_eV_per_atom": 0.31, "unenhanced_sommerfeld_coefficient_mJ_per_K2_per_mol_of_atoms": 0.73, "density_g_per_cm3": 13.24, "volume_Å3_per_atom": 17.34, "magnetic_order": "none", "formation_energy_with_spin_orbit_eV_per_atom": -0.838, "band_gap_with_spin_orbit_eV": 0.0, "states_at_fermi_level_with_spin_orbit_per_eV_per_atom": 0.26, "dimensions_of_bonding": 3, "is_polar": false, "nearest_neighbours_Å": {"Ga–Ga": 2.46, "Pt–Ga": 2.51, "Hf–Ga": 2.73}, "neighbours": {"Hf": "6 Ga (2 at 2.73 and 4 at 2.88 Å), 5 Hf (1 at 3.13 and 4 at 3.38 Å) and 4 Pt at 3.17 Å", "Pt": "4 Ga at 2.51 Å and 8 Hf at 3.17 Å [cuboctahedron]", "Ga": "1 Ga at 2.46 Å, 2 Pt at 2.51 Å and 6 Hf (2 at 2.73 and 4 at 2.88 Å)"}, "lowest_mixture_of_other_formulas": [{"formula": "HfPtGa", "space_group": "P-62c", "share_of_atoms": 0.6, "formation_energy_eV_per_atom": -1.044, "structure_is_from": "the Materials Project"}, {"formula": "HfGa", "space_group": "I4_1/amd", "share_of_atoms": 0.4, "formation_energy_eV_per_atom": -0.604, "structure_is_by_analogy": true}], "energy_above_that_mixture_meV_per_atom": 28}, "notes_on_the_results": {"notes": ["The HfGa in the mixture lies 29 meV per atom below a measured form, which is in space group Pbcm (COD 1522450).", "No lower state came from starting with parallel spins."]}, "run_times": {"relaxation_and_ground_state": ["The learned potential PET-MAD, first guess at the structure, which DFT may not use (10 atoms): 10 s on 4 vCPUs (Intel Xeon).", "r²SCAN single point, 5 runs (10 atoms): from 12 s (48 k-points, spin-polarised) to 26 s (504 k-points) on 4 vCPUs (Intel Xeon), summing to 89 s.", "r²SCAN relaxation (10 atoms, 216 k-points, 6 steps): 30 s on 4 vCPUs (Intel Xeon).", "r²SCAN single point with band energies (10 atoms, 250 k-points, bands at 139 k-points): 6 s on 16 vCPUs (AMD EPYC).", "r²SCAN single point with density of states (10 atoms, 175 k-points, 1,400-point k-mesh for the density of states): 12 s on 16 vCPUs (AMD EPYC).", "r²SCAN+SOC single point with density of states (10 atoms, 175 k-points, 1,400-point k-mesh for the density of states): 37 s on 16 vCPUs (AMD EPYC).", "Together these used 23 vCPU-minutes."]}}